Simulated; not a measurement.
{"title": "The residual resistivity of Ir (fcc) with O between the sites, 2.9 for each 100 of all its sites", "composition, at.%": {"Ir": 97.2, "O": 2.8}, "the perfect crystal": "Ir (fcc), Fm-3m (225)", "series": ["The residual resistivity of Ir (fcc) with O between the sites", "The residual resistivity of Ir (fcc) with defects, about 3 for each 100 of all the crystal's sites", "The residual resistivity of conductors with O between the sites, about 3 for each 100 of all the crystal's sites"], "method": "The Kubo–Greenwood formula, summed by our own script on the levels and velocities of plane-wave PAW DFT in VASP 6.6.1, in r²SCAN, PBEsol and LDA, all on structures that PBEsol relaxed at 520 eV on 2×2×2 k-points. Each method has one self-consistent run on each cell, on 8 other inequivalent k-points, at 400 eV, with a Gaussian smearing of 0.1 eV and the PBE PAW datasets O and Ir. The runs have no spin, and no moments were tried. A periodic cell conducts perfectly by itself, so each one's conductivity, as a mean over directions, was summed with an added scattering rate η of 0.1 to 0.5 eV (a Lorentzian's half width), and fitted to 1/(ρ + aη) + cη. The result is the cells' mean ρ, and the extrapolation is our own. The atoms are at rest, so it leaves out phonons, as well as grain boundaries, surfaces, spin–orbit coupling and localisation beyond the cell.", "structures found by": "Three supercells of different shapes each had 208 Ir sites. In each, 6 O atoms were put at random, but at least 2.45 Å apart, on images of one place. That place is the lowest that the learned potential PET-MAD found for a lone one, by relaxing it from 3 holes and points between neighbours. Each cell was shaken and relaxed on PET-MAD, and PBEsol then relaxed its atoms and its cell. The disorder is frozen in, and wasn't annealed. We didn't calculate whether the crystal would hold so much, or would hold it in this form, so a real film may instead have other defects, clusters or a second phase.", "our tests": "We compared about 680 of our results with about 3 defects for each 100 sites, in PBEsol, with the dilute limit by another method and program, which they needn't match exactly. In hosts with ample carriers, about 530 defects with no spin gave a median of 0.99 times that limit, with four fifths between 0.78 and 1.22 times, and all between 0.3 and 2.5. Another 70 weak scatterers, whose limit is under 5 µΩ·cm, gave 0.8 to 2.3 times, and 34 that were run with spin 0.2 to 1.9. In semimetals and other hosts with few carriers, 46 gave 0.1 to 3.3 times. That leaves out the cases that we call unresolved and ten whose guests lay in another place, and no larger amount was compared. The functionals share these errors, so their spread is no bound on them.", "lab check": "This method narrowly passed its lab check on crystals. r²SCAN (or PBEsol, for three with moments) was off by a factor of 1.32 on average, where our limit for passing is 1.35, against the measured residual resistivities of 21 crystals with 2 to 26% of vacancies or solutes. It gave 0.6 to 1.3 times the measured value, but 3.5 times for one nitride whose perfect crystal is unstable. It put in the right order all ten pairs that differ only in amount, and whose measured values differ by over 20%. None had interstitials or exchanged atoms, and none was of NiAl, TiN, Ru, Mo, Rh or Ir.", "results": {"r²SCAN": {"the residual resistivity, in µΩ·cm": 14.1, "the same from each cell alone, µΩ·cm": [14.2, 14.9, 13.3], "the same from η of 0.2 to 0.6 eV, µΩ·cm": 14.9, "the same for the perfect crystal, which should give zero, µΩ·cm": 0.1, "states at the Fermi level, per eV and atom": 0.86, "the perfect crystal's states there": 0.81}, "PBEsol": {"the residual resistivity, in µΩ·cm": 14.3, "the same from each cell alone, µΩ·cm": [14.3, 14.9, 13.7], "the same from η of 0.2 to 0.6 eV, µΩ·cm": 15.1, "the same for the perfect crystal, which should give zero, µΩ·cm": 0.1, "states at the Fermi level, per eV and atom": 0.9, "the perfect crystal's states there": 0.84}, "LDA": {"the residual resistivity, in µΩ·cm": 14.2, "the same from each cell alone, µΩ·cm": [14.2, 14.8, 13.6], "the same from η of 0.2 to 0.6 eV, µΩ·cm": 15.0, "the same for the perfect crystal, which should give zero, µΩ·cm": 0.1, "states at the Fermi level, per eV and atom": 0.9, "the perfect crystal's states there": 0.84}}, "the methods' range, as % of their mean": 1, "the resistivity over the number of defects for each 100 of all the sites, µΩ·cm": {"r²SCAN": 4.9, "PBEsol": 5.0, "LDA": 4.9}, "each element's rough share of the states at the Fermi level within the atoms' spheres, in r²SCAN, %": {"Ir": 100, "O": 0}, "the relaxed cells, in PBEsol": {"density, g/cm³": 22.2, "the perfect crystal's density, g/cm³": 22.6, "swelling over the perfect crystal with as many sites, % by volume (unsure by 0.5 points or more)": 2.2, "a guest's mean number of host atoms within 1.25 times its distance from the second nearest": {"Ir": 4.0}, "the largest principal strain of any cell against the perfect crystal, at equal volumes, % (unsure by up to 2 points)": 0.1, "rms move of the atoms from their sites, Å": 0.11, "shortest and typical distance from an atom of the first element to the nearest of the second, Å": {"O–O": [2.7, 5.03], "O–Ir": [1.9, 1.95], "Ir–Ir": [2.45, 2.68]}}, "the first cell": {"vectors, Å": [[3.864, -9.658, 9.656], [3.87, -7.727, -11.59], [13.514, 5.786, -0.005]], "atoms, Å": [["O", 14.49, -2.91, -4.82], ["O", 2.9, -4.84, 2.89], ["O", 10.6, -6.78, 8.7], ["O", 20.4, -10.5, -2.78], ["O", 8.71, -8.7, 0.95], ["O", 14.33, -4.97, 6.63], ["Ir", 17.32, -3.87, -9.58], ["Ir", 17.38, -5.82, -7.71], ["Ir", 17.35, -7.75, -5.74], ["Ir", 15.45, -11.59, -3.87], ["Ir", 17.38, -9.67, -3.85], ["Ir", 19.34, -7.75, -3.85], ["Ir", 15.58, -13.37, -1.73], ["Ir", 17.42, -11.55, -1.91], ["Ir", 19.16, -9.46, -1.74], ["Ir", 11.58, -5.82, -9.66], ["Ir", 13.57, -3.86, -9.61], ["Ir", 15.45, -1.91, -9.65], ["Ir", 9.7, -9.63, -7.71], ["Ir", 11.6, -7.72, -7.72], ["Ir", 13.53, -5.83, -7.76], ["Ir", 15.45, -3.86, -7.7], ["Ir", 9.7, -11.57, -5.77], ["Ir", 11.6, -9.64, -5.8], ["Ir", 13.51, -7.7, -5.8], ["Ir", 15.45, -5.8, -5.78], ["Ir", 17.4, -3.88, -5.78], ["Ir", 9.74, -13.48, -3.89], ["Ir", 11.59, -11.53, -3.87], ["Ir", 13.54, -9.63, -3.87], ["Ir", 15.43, -7.71, -3.85], ["Ir", 17.44, -5.85, -3.87], ["Ir", 9.68, -15.45, -1.94], ["Ir", 11.6, -13.53, -1.95], ["Ir", 13.54, -11.6, -1.93], ["Ir", 15.45, -9.66, -1.93], ["Ir", 17.34, -7.68, -1.92], ["Ir", 15.44, -11.55, 0.05], ["Ir", 17.33, -9.64, 0.05], ["Ir", 19.32, -7.66, 0.04], ["Ir", 5.86, -7.74, -9.61], ["Ir", 7.69, -5.81, -9.61], ["Ir", 9.65, -3.9, -9.66], ["Ir", 5.81, -9.67, -7.72], ["Ir", 7.74, -7.74, -7.7], ["Ir", 9.65, -5.8, -7.72], ["Ir", 11.54, -3.88, -7.76], ["Ir", 13.52, -1.94, -7.71], ["Ir", 15.46, 0.04, -7.76], ["Ir", 5.82, -11.59, -5.8], ["Ir", 7.73, -9.62, -5.75], ["Ir", 9.66, -7.73, -5.78], ["Ir", 11.54, -5.83, -5.8], ["Ir", 13.36, -4.03, -5.95], ["Ir", 15.61, -1.78, -5.96], ["Ir", 7.74, -11.59, -3.86], ["Ir", 9.66, -9.63, -3.86], ["Ir", 11.6, -7.72, -3.87], ["Ir", 13.52, -5.8, -3.86], ["Ir", 15.62, -4.04, -3.71], ["Ir", 7.75, -13.51, -1.94], ["Ir", 9.68, -11.62, -1.98], ["Ir", 11.64, -9.65, -1.98], ["Ir", 13.52, -7.73, -1.92], ["Ir", 15.43, -5.83, -1.88], ["Ir", 17.43, -3.9, -1.91], ["Ir", 7.74, -15.44, 0.01], ["Ir", 9.67, -13.53, 0.0], ["Ir", 11.64, -11.65, -0.01], ["Ir", 13.53, -9.66, 0.0], ["Ir", 15.44, -7.74, 0.01], ["Ir", 17.38, -5.8, 0.01], ["Ir", 13.52, -11.6, 1.93], ["Ir", 15.44, -9.69, 1.96], ["Ir", 17.38, -7.74, 1.92], ["Ir", 3.91, -7.71, -7.75], ["Ir", 5.8, -5.8, -7.71], ["Ir", 7.72, -3.89, -7.73], ["Ir", 5.81, -7.72, -5.78], ["Ir", 7.73, -5.79, -5.8], ["Ir", 9.65, -3.87, -5.79], ["Ir", 11.58, -1.95, -5.79], ["Ir", 13.53, -0.02, -5.79], ["Ir", 5.82, -9.65, -3.86], ["Ir", 7.73, -7.7, -3.85], ["Ir", 9.66, -5.79, -3.88], ["Ir", 11.59, -3.87, -3.86], ["Ir", 13.36, -1.79, -3.7], ["Ir", 15.46, -0.04, -3.87], ["Ir", 5.83, -11.58, -1.93], ["Ir", 7.75, -9.65, -1.94], ["Ir", 9.67, -7.72, -1.94], ["Ir", 11.59, -5.8, -1.93], ["Ir", 13.52, -3.87, -1.93], ["Ir", 15.45, -1.96, -1.94], ["Ir", 7.76, -11.58, -0.01], ["Ir", 9.84, -9.83, -0.17], ["Ir", 11.59, -7.73, 0.0], ["Ir", 13.53, -5.79, 0.0], ["Ir", 15.45, -3.87, 0.0], ["Ir", 7.74, -13.51, 1.93], ["Ir", 9.68, -11.6, 1.92], ["Ir", 11.6, -9.66, 1.92], ["Ir", 13.52, -7.74, 1.92], ["Ir", 15.45, -5.8, 1.93], ["Ir", 17.37, -3.88, 1.93], ["Ir", 13.51, -9.67, 3.86], ["Ir", 15.46, -7.78, 3.81], ["Ir", 17.42, -5.81, 3.82], ["Ir", 3.9, -5.76, -5.79], ["Ir", 5.81, -3.86, -5.8], ["Ir", 7.74, -1.94, -5.84], ["Ir", 3.86, -7.74, -3.88], ["Ir", 5.79, -5.79, -3.88], ["Ir", 7.72, -3.85, -3.89], ["Ir", 9.65, -1.95, -3.88], ["Ir", 11.55, 0.03, -3.87], ["Ir", 13.57, 1.88, -3.87], ["Ir", 5.77, -7.73, -1.98], ["Ir", 7.74, -5.74, -1.98], ["Ir", 9.65, -3.86, -1.94], ["Ir", 11.55, -1.95, -1.89], ["Ir", 13.51, 0.03, -1.9], ["Ir", 5.83, -9.67, 0.01], ["Ir", 7.59, -7.57, -0.18], ["Ir", 9.67, -5.79, -0.01], ["Ir", 11.59, -3.86, -0.01], ["Ir", 13.52, -1.93, 0.0], ["Ir", 15.44, -0.01, 0.0], ["Ir", 5.78, -11.61, 1.94], ["Ir", 7.6, -9.83, 2.1], ["Ir", 9.83, -7.56, 2.07], ["Ir", 11.63, -5.75, 1.91], ["Ir", 13.53, -3.86, 1.92], ["Ir", 15.45, -1.92, 1.93], ["Ir", 7.73, -11.64, 3.91], ["Ir", 9.66, -9.67, 3.85], ["Ir", 11.63, -7.73, 3.89], ["Ir", 13.53, -5.8, 3.84], ["Ir", 15.44, -3.87, 3.85], ["Ir", 13.54, -7.74, 5.75], ["Ir", 15.61, -5.99, 5.61], ["Ir", 17.37, -3.88, 5.8], ["Ir", 1.94, -3.87, -5.78], ["Ir", 3.87, -3.88, -3.86], ["Ir", 5.79, -1.95, -3.87], ["Ir", 7.71, -0.07, -3.91], ["Ir", 3.85, -5.81, -1.94], ["Ir", 5.79, -3.86, -1.96], ["Ir", 7.71, -1.94, -1.94], ["Ir", 9.68, -0.06, -1.94], ["Ir", 11.57, 1.93, -1.94], ["Ir", 13.51, 3.86, -1.95], ["Ir", 3.87, -7.79, -0.04], ["Ir", 5.8, -5.75, -0.08], ["Ir", 7.72, -3.86, -0.02], ["Ir", 9.63, -1.95, -0.01], ["Ir", 11.57, -0.01, 0.0], ["Ir", 13.46, 1.94, -0.04], ["Ir", 5.84, -7.78, 1.92], ["Ir", 7.74, -5.8, 1.91], ["Ir", 9.63, -3.86, 1.9], ["Ir", 11.56, -1.93, 1.91], ["Ir", 13.51, 0.01, 1.92], ["Ir", 5.77, -9.66, 3.9], ["Ir", 7.75, -7.74, 3.82], ["Ir", 9.64, -5.76, 3.89], ["Ir", 11.52, -3.85, 3.79], ["Ir", 13.45, -1.93, 3.79], ["Ir", 15.28, -0.17, 4.01], ["Ir", 5.8, -11.59, 5.8], ["Ir", 7.74, -9.66, 5.79], ["Ir", 9.65, -7.74, 5.79], ["Ir", 11.55, -5.79, 5.79], ["Ir", 13.3, -3.71, 5.6], ["Ir", 15.45, -1.99, 5.83], ["Ir", 11.69, -7.94, 7.56], ["Ir", 13.32, -6.0, 7.9], ["Ir", 15.43, -3.89, 7.74], ["Ir", 1.94, -3.89, -1.94], ["Ir", 3.86, -1.95, -1.94], ["Ir", 5.78, -0.02, -1.94], ["Ir", 3.86, -3.88, -0.01], ["Ir", 5.79, -1.95, -0.01], ["Ir", 7.71, -0.03, 0.0], ["Ir", 9.65, 1.87, 0.05], ["Ir", 11.58, 3.85, 0.02], ["Ir", 4.02, -5.96, 1.75], ["Ir", 5.79, -3.88, 1.91], ["Ir", 7.71, -1.94, 1.94], ["Ir", 9.63, -0.03, 1.92], ["Ir", 11.57, 1.91, 1.94], ["Ir", 3.85, -7.73, 3.86], ["Ir", 5.79, -5.79, 3.82], ["Ir", 7.72, -3.86, 3.84], ["Ir", 9.63, -1.92, 3.85], ["Ir", 11.56, 0.0, 3.85], ["Ir", 5.84, -7.71, 5.71], ["Ir", 7.7, -5.79, 5.74], ["Ir", 9.65, -3.8, 5.76], ["Ir", 11.53, -1.87, 5.78], ["Ir", 5.79, -9.65, 7.72], ["Ir", 7.73, -7.73, 7.72], ["Ir", 9.5, -5.63, 7.56], ["Ir", 1.98, -1.96, -0.07], ["Ir", 3.83, -0.05, -0.03], ["Ir", 5.62, 1.75, 0.17], ["Ir", 1.76, -3.71, 1.77], ["Ir", 3.87, -1.95, 1.93], ["Ir", 5.79, -0.05, 1.98], ["Ir", 4.02, -3.69, 4.01], ["Ir", 3.87, -5.74, 5.74], ["Ir", 4.07, -7.55, 7.54], ["Ir", 0.18, -0.16, 0.19]]}, "run_times": ["relaxations with the learned potential PET-MAD, and not DFT, 5 runs (59 to 214 atoms): 25 to 77 s each on 4 vCPUs (AMD EPYC, Intel Xeon).", "PBEsol relaxation, in VASP, 4 runs (208 to 214 atoms): 2,159 to 5,204 s each on 32 vCPUs (AMD EPYC, Intel Xeon).", "r²SCAN single point with optical matrix elements, in VASP, 6 runs (208 to 214 atoms): 3,834 to 8,654 s each on 32 vCPUs (AMD EPYC).", "PBEsol single point with optical matrix elements, in VASP, 6 runs (208 to 214 atoms): 2,707 to 5,456 s each on 32 vCPUs (AMD EPYC, Intel Xeon).", "LDA single point with optical matrix elements, in VASP, 6 runs (208 to 214 atoms): 3,058 to 4,471 s each on 32 vCPUs (AMD EPYC, Intel Xeon)."]}